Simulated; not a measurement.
{"formula": "Cs3NaIrO6", "space_group": "R-3c", "property": "refractive index and optical absorption", "method": {"name": "r²SCAN by independent particles, moved to HSE06's gap, without excitons, local fields, phonons or spin–orbit coupling", "program": "dft", "known_error": "In our test on PbTe, whose gap spin–orbit coupling nearly closes, this method falsely made it a solar cell of 28% efficiency."}, "notes": ["Spin–orbit coupling, which is left out, may change the gap and this spectrum.", "The onsets share the error of HSE06's gap. In our one test on a magnet of a 4d or 5d metal HSE06's gap was about 2 eV wider than the measured one, and in 44 magnetic insulators of 3d metals it missed by 0.7 eV on average.", "Coordinates of k are in the reciprocal axes of the conventional cell.", "The remaining notes are on the crystal's structure and ground state.", "The ground state's two gaps alone don't show whether spin–orbit coupling has inverted the bands.", "The magnetic orders were compared without spin–orbit coupling, which is strong on Ir, and can change which is lowest.", "r²SCAN can choose the wrong magnetic order, or give one to a crystal that really has none."], "caution": "Some of these results are doubtful; see the notes after them.", "values": {"refractive_index_at_long_wavelengths": 2.31, "electronic_permittivity": 5.34, "refractive_index_at_589_nm": 2.14, "refractive_index_at_589_nm_by_polarisation": {"across c": 2.5, "along c": 1.14}, "birefringence_at_long_wavelengths": 0.031, "birefringence_at_589_nm": 1.359, "abbe_number": null, "onset_of_direct_absorption_at_1_per_μm_eV": 1.36, "onset_above_band_gap_eV": 0.06, "onset_of_direct_absorption_at_10_per_μm_eV": 1.68, "direct_absorption_at_589_nm_per_μm": 1.2, "efficiency_of_an_ideal_solar_cell_0.5_μm_thick_by_direct_absorption_percent": 25.9}, "structure": {"cell": {"a": 11.167, "c": 11.965}, "sites": [["Cs", "18e", 0.355, 0, 0.25], ["Na", "6a", 0, 0, 0.25], ["Ir", "6b", 0, 0, 0], ["O", "36f", 0.013, 0.1423, 0.4081]], "relaxed_in": "r²SCAN", "starting_structure": "a guess, made by putting other elements into another crystal's structure, and relaxing or resizing it with learned potentials"}, "ground_state": {"method": "r²SCAN", "program": "dft", "energy_above_hull_meV_per_atom": 33, "magnetic_order": "antiferromagnetic"}, "notes_on_the_results": {"notes": ["Spin–orbit coupling takes much of r²SCAN's gap, so this spectrum, which lacks it, may be far from the real one.", "Every transition is moved up by 1.12 eV, which makes the least direct gap 1.36 eV, as in HSE06. The band gap in HSE06 is 1.30 eV, and without phonons nothing is absorbed between the two.", "The transition across r²SCAN's least direct gap, at a point near k = (0, 0.27, 0.7), is forbidden or nearly so: its Kane energy 2|p|²/m is under 0.01 eV. No transition at that point up to 3.0 eV higher has a mean Kane energy of 1 eV.", "Up to 8 eV, the mean ε₂, smoothed by 0.1 eV, has 5 peaks, of which the lowest in energy and the most prominent are 1.3 at 1.5 eV, 2.7 at 2.0 eV, 11 at 3.4 eV and 2.8 at 4.5 eV.", "Light of 589 nm lies above the direct gap, so the index there is the real part of a complex one, which we haven't tested and which can change fast with the wavelength. The mean index rises by 0.0998 from 656 to 486 nm, for an Abbe number of 11.7, which doesn't count, since the crystal absorbs at or near those wavelengths.", "Sunlight (AM1.5G) offers 35.9 mA/cm² above the band gap of 1.30 eV, of which a film 500 nm thick on a mirror, with no reflection at its front, absorbs 28.2 by direct transitions. With only the radiative loss of a perfect absorber with that gap, a film's efficiency would be 25.9%. That is as uncertain as the absorption near the edge.", "The shift exceeds the gap that it corrects, so the strength of the absorption near the edge is uncertain. Where that absorption is strong, the index is uncertain too, even at long wavelengths. In a magnet one shift for all transitions is crude, and those within an ion's own shell, which colour many such crystals, are missing. If p, d or f levels of Ir form a band edge, spin–orbit coupling mixes them, which can brighten a weak or forbidden transition, though not one that parity forbids.", "HSE06 can hold up moments and open a false gap in a compound of a 4d or 5d metal that is really a metal, as many ruthenates and molybdates are.", "The remaining notes are on the crystal's structure and ground state.", "Without a U, the gap in r²SCAN of a compound with moments on an open d shell can be several times too narrow."]}, "run_times": {"this_property": ["HSE06 single point with band energies (22 atoms, 3×3×3 k-mesh, bands at 4 k-points, spin-polarised): 2.0 min on 16 vCPUs (Intel Xeon).", "r²SCAN single point with independent-particle optics (22 atoms, 5×5×5 k-mesh, 183 bands, k·p interpolation between the k-points, spin-polarised): 1.9 min on 16 vCPUs (Intel Xeon).", "r²SCAN single point with independent-particle optics (22 atoms, 5×5×5 k-mesh, 1 k-point for the optics, 37 empty bands, spin-polarised): 53 s on 16 vCPUs (Intel Xeon).", "Together these used 77 vCPU-minutes."]}}